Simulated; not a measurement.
{"material": "TiAl on InAlAs₂(110)", "family": "semiconductors under one contact", "design": {"semiconductor": "InAlAs2", "face": "(110)", "contact": "TiAl"}, "name": "TiAl on InAlAs₂(110)", "semiconductor": "InAlAs2", "semiconductor_face": "(110)", "contact": "TiAl", "contact_structure": "L1₀", "contact_space_group": "P4/mmm", "spin": "none, so any magnetic order is left out", "terminating_element": null, "segregated_element": null, "method": "Periodic cells of alternating semiconductor and contact, each with two interfaces and its own orientation of the contact, which takes the strain. The learned potential PET-MAD chose each cell's endings and arrangement. Our DFT code then relaxed all but the semiconductor's middle in r²SCAN (PAW, 480 eV). A barrier joins r²SCAN's Fermi level to the bulk's HSE06 band edges through the electrostatic potential in that middle, with spin–orbit coupling in the valence edge. It and the interface energy are means of the cell's two interfaces. The interface energy is against the bulk semiconductor and the strained contact, whose strain energy is the learned potential's, at the chemical potentials given, which are in the middle of any range that is left free, and against the pure element for any added atoms. That with no reservoir has each cell at the potentials that favour it least, of those that the two crystals allow with the difference between the two mixed elements held as given. A relaxation has settled once its forces are under 0.12 eV/Å and the next step promises under 0.03 eV, or once they are under 0.35 eV/Å and two steps have gained under 0.03 eV.", "check_against_measurements": {"summary": "The calculated electron barriers were compared with 84 published values, for cleanly laid metals and a few silicides on 16 semiconductors, and their difference between two semiconductors under one contact was 0.42 eV off (root mean square), or 0.38 eV without two partly finished cases. Diamond, SiC, GaN and ZnO were then set aside, as their barriers had been 0.6 to 1.2 eV off in separate checks of changing the contact, and on the other eleven it was 0.30 eV off, against 0.58 eV for predicting none, with barriers that were 0.16 eV too low on average, and nearly 0.4 eV on ZnS, ZnTe and CdTe. The difference between two contacts on one III–V crystal was worse than predicting none, and so was that between two nitrides or other such compounds on Si or Ge. On Ge, counting a later comparison, six of the seven contacts that were calculated under 0.35 eV measure 0.49 to 0.60. The ordered alloys, InAs, GaSb, AlSb, AlP, BP, BAs, BeTe, CdSe, the polar faces of CdS, compound contacts on any of these but Si and Ge, hole barriers, interface energies and the effect of changing the face are unchecked.", "properties": {"electron barrier": {"bar": "missed, with an error in a change of 0.42 eV, against a bar of 0.40 and 1.50 for predicting no change, once two partly finished cases are counted", "least_change_taken_as_resolved": "0.45 eV"}}, "failed": {"a barrier's change between two contacts on one III–V crystal": "an error in a change of 0.22 eV, against a bar of 0.40 and 0.17 for predicting no change", "a barrier's change between two nitrides or other such compounds on Si or Ge": "an error in a change of 0.36 eV, against a bar of 0.40 and 0.26 for predicting no change"}}, "notes": ["arsenic's chemical potential is against its layers as r²SCAN relaxed them, which lie much further apart than in grey arsenic", "every interface is clean and at 0 K; the search lets the outer 3 to 4 Å of each crystal mix, which for a reactive metal can take up most or all of the contact, as that may be only 11 Å thick", "the search is short and can miss the lowest arrangement, and the barriers have no image lowering or band bending", "the k-mesh is shifted to leave out the zone's centre, so states at a band's very edge aren't sampled; a negative barrier means that the Fermi level lies in the band, and its size is rough", "VASP supplied the band edges' small steps from the k-mesh to the true extrema, and the spin–orbit shift", "the two mixed elements' chemical potentials differ as the energies of formation of InAs and AlAs do, or as nearly as the contact allows", "InAlAs₂ is an ordered crystal, which stands for the alloy with equal parts"], "electron_barrier_eV": 0.54, "hole_barrier_eV": 0.82, "hse06_band_gap_eV": 1.36, "interface_energy_J_per_m2": null, "interface_energy_with_no_reservoir_J_per_m2": null, "values_are": "means over the cells", "cells_without_a_result": 0, "barrier_standard_error_eV": 0.08, "barrier_standard_error_is": "from the difference between a cell's two interfaces", "chemical_potentials_against_the_elements_eV": {"In": -0.22, "Al": -0.69, "As": -0.53, "Ti": -0.22}, "cells": [{"contact_face": "(001)", "contact_strains_percent": [4.5, -1.0], "area_angstrom2": 98.1, "formula": "Al58As47In22Ti50", "electron_barrier_eV": 0.44, "hole_barrier_eV": 0.92, "interface_energy_J_per_m2": null, "depth_of_the_deepest_atom_whose_bonding_differs_from_the_bulks_angstrom": 4.1, "k_mesh": [4, 2, 1], "largest_force_eV_per_angstrom": 0.1, "relaxation_settled": true, "thickest_mixed_layer_angstrom": 0.5, "contact_atoms": 86, "contact_atoms_over_3.6_angstrom_from_the_semiconductors": 60, "structure_from_the_learned_potential": {"lattice_angstrom": [[8.311, 0.0, 0.0], [0.0, 11.803, 0.0], [-3.962, -1.542, 36.876]], "species": ["Al", "Al", "Al", "Al", "Al", "Al", "Al", "Al", "Al", "Al", "Al", "Al", "Ti", "Ti", "Ti", "Ti", "Ti", "Ti", "Ti", "Ti", "Ti", "Ti", "Ti", "Ti", "As", "As", "As", "As", "As", "As", "Al", "Al", "Ti", "In", "In", "In", "Al", "Al", "Al", "Al", "As", "As", "As", "As", "As", "As", "As", "As", "In", "In", "In", "In", "Al", "As", "Al", "As", "Al", "As", "Al", "As", "As", "As", "As", "As", "In", "In", "In", "In", "Al", "As", "Al", "As", "Al", "As", "Al", "As", "As", "As", "As", "As", "In", "In", "In", "In", "Al", "As", "Al", "As", "Al", "As", "Al", "As", "As", "As", "In", "In", "As", "As", "In", "In", "As", "As", "Al", "Al", "Al", "Al", "In", "In", "Ti", "In", "As", "As", "As", "As", "As", "As", "As", "Ti", "Ti", "Ti", "Ti", "Ti", "Ti", "Ti", "Ti", "Ti", "Ti", "Ti", "Ti", "Al", "Al", "Al", "Al", "Al", "Al", "Al", "Al", "Al", "Al", "Al", "Al", "Ti", "Ti", "Ti", "Ti", "Ti", "Ti", "Ti", "Ti", "Ti", "Ti", "Ti", "Ti", "Al", "Al", "Al", "Al", "Al", "Al", "Al", "Al", "Al", "Al", "Al", "Al", "Ti", "Ti", "Ti", "Ti", "Ti", "Ti", "Ti", "Ti", "Ti", "Ti", "Ti", "Ti"], "cartesian_positions_angstrom": [[3.961, 8.611, -13.81], [-0.198, 8.616, -13.806], [1.88, 10.624, -13.784], [1.889, 6.634, -13.759], [3.982, 0.819, -13.774], [8.113, 0.816, -13.773], [6.041, 10.632, -13.778], [6.046, 6.629, -13.746], [1.898, 2.777, -13.742], [8.118, 4.705, -13.731], [3.981, 4.7, -13.73], [6.049, 2.776, -13.702], [6.03, 8.658, -11.872], [1.869, 8.645, -11.876], [3.946, 10.591, -11.854], [-0.204, 10.602, -11.834], [1.905, 0.766, -11.822], [-0.186, 6.647, -11.736], [3.968, 6.645, -11.742], [6.053, 0.744, -11.757], [1.904, 4.721, -11.661], [8.135, 2.777, -11.713], [3.985, 2.773, -11.688], [6.057, 4.747, -11.577], [3.944, 8.631, -10.073], [8.072, 8.641, -10.061], [-0.05, 0.742, -10.065], [3.881, 0.7, -10.067], [-0.019, 4.724, -9.757], [3.846, 4.736, -9.753], [1.888, 6.868, -9.757], [6.038, 6.906, -9.74], [1.914, 2.599, -9.618], [6.083, 2.698, -9.465], [5.945, 10.415, -9.213], [1.833, 10.41, -9.235], [-0.089, 5.733, -7.3], [4.027, 5.73, -7.299], [4.394, 11.871, -7.272], [0.341, 11.923, -7.275], [1.968, 7.07, -7.33], [6.123, 7.027, -7.324], [2.353, 1.564, -7.305], [6.464, 1.444, -7.214], [8.311, 10.455, -5.194], [8.311, 4.554, -5.194], [4.156, 10.455, -5.194], [4.156, 4.554, -5.194], [6.233, 8.852, -5.194], [6.233, 2.951, -5.194], [2.078, 8.852, -5.194], [2.078, 2.951, -5.194], [8.311, 0.0, -3.117], [6.233, 7.249, -3.117], [8.311, 5.901, -3.117], [6.233, 1.348, -3.117], [4.156, 0.0, -3.117], [2.078, 7.249, -3.117], [4.156, 5.901, -3.117], [2.078, 1.348, -3.117], [8.311, 10.455, -1.039], [8.311, 4.554, -1.039], [4.156, 10.455, -1.039], [4.156, 4.554, -1.039], [6.233, 8.852, -1.039], [6.233, 2.951, -1.039], [2.078, 8.852, -1.039], [2.078, 2.951, -1.039], [8.311, 0.0, 1.039], [6.233, 7.249, 1.039], [8.311, 5.901, 1.039], [6.233, 1.348, 1.039], [4.156, 0.0, 1.039], [2.078, 7.249, 1.039], [4.156, 5.901, 1.039], [2.078, 1.348, 1.039], [8.311, 10.455, 3.117], [8.311, 4.554, 3.117], [4.156, 10.455, 3.117], [4.156, 4.554, 3.117], [6.233, 8.852, 3.117], [6.233, 2.951, 3.117], [2.078, 8.852, 3.117], [2.078, 2.951, 3.117], [8.311, 0.0, 5.194], [6.233, 7.249, 5.194], [8.311, 5.901, 5.194], [6.233, 1.348, 5.194], [4.156, 0.0, 5.194], [2.078, 7.249, 5.194], [4.156, 5.901, 5.194], [2.078, 1.348, 5.194], [4.124, 10.192, 7.011], [0.009, 10.135, 7.068], [2.029, 3.171, 7.045], [6.295, 3.106, 7.137], [4.174, 4.625, 7.337], [8.304, 4.756, 7.458], [2.097, 8.614, 7.513], [6.185, 8.644, 7.516], [6.225, 1.031, 8.682], [2.054, 1.237, 8.735], [4.083, 11.666, 8.884], [0.04, 11.638, 8.914], [4.196, 4.651, 9.773], [0.031, 5.193, 9.959], [5.711, 8.284, 10.432], [2.543, 8.363, 10.43], [2.019, 1.091, 11.116], [6.28, 1.266, 11.148], [2.335, 5.487, 11.148], [8.292, 7.438, 11.201], [6.058, 5.304, 11.224], [0.192, 2.984, 11.328], [4.027, 11.057, 11.377], [0.114, 11.03, 11.403], [3.957, 2.829, 11.375], [0.031, 5.19, 12.921], [4.157, 9.024, 12.975], [6.24, 7.122, 13.05], [4.133, 5.101, 13.061], [2.088, 7.14, 13.055], [0.01, 9.077, 13.097], [6.237, 3.262, 13.1], [6.229, 10.981, 13.11], [2.088, 11.003, 13.184], [2.076, 3.196, 13.168], [-0.006, 1.192, 13.258], [4.186, 1.158, 13.27], [4.164, 7.1, 15.046], [6.254, 5.169, 15.076], [6.226, 9.04, 15.076], [0.003, 7.086, 15.084], [2.063, 5.177, 15.087], [2.098, 9.04, 15.089], [8.308, 3.245, 15.11], [6.247, 1.212, 15.117], [4.175, 10.967, 15.125], [4.166, 3.206, 15.13], [2.083, 1.206, 15.139], [-0.007, 11.002, 15.139], [4.164, 9.046, 17.118], [0.006, 9.051, 17.114], [6.238, 11.015, 17.104], [4.166, 1.201, 17.085], [2.088, 11.014, 17.104], [0.005, 1.206, 17.09], [6.244, 3.194, 17.103], [4.161, 5.155, 17.11], [2.08, 3.194, 17.101], [0.006, 5.157, 17.134], [6.237, 7.099, 17.103], [2.087, 7.102, 17.105], [4.16, 7.101, 19.118], [0.004, 7.107, 19.12], [6.239, 9.069, 19.116], [4.162, 11.043, 19.104], [2.082, 9.07, 19.116], [0.006, 11.042, 19.103], [6.238, 1.202, 19.093], [4.161, 3.166, 19.093], [2.086, 1.202, 19.093], [0.007, 3.164, 19.097], [6.235, 5.138, 19.11], [2.087, 5.138, 19.109], [4.16, 9.083, 21.111], [0.005, 9.082, 21.113], [6.241, 11.062, 21.112], [4.16, 1.221, 21.109], [2.085, 11.062, 21.112], [0.014, 1.22, 21.105], [6.242, 3.158, 21.095], [4.159, 5.103, 21.102], [2.086, 3.155, 21.097], [0.01, 5.102, 21.099], [6.237, 7.086, 21.119], [2.083, 7.089, 21.12]]}, "structure_relaxed_in_r2scan": {"lattice_angstrom": [[8.311, 0.0, 0.0], [0.0, 11.803, 0.0], [-3.977, -1.555, 36.864]], "species": ["Al", "Al", "Al", "Al", "Al", "Al", "Al", "Al", "Al", "Al", "Al", "Al", "Ti", "Ti", "Ti", "Ti", "Ti", "Ti", "Ti", "Ti", "Ti", "Ti", "Ti", "Ti", "As", "As", "As", "As", "As", "As", "Al", "Al", "Ti", "In", "In", "In", "Al", "Al", "Al", "Al", "As", "As", "As", "As", "As", "As", "As", "As", "In", "In", "In", "In", "Al", "As", "Al", "As", "Al", "As", "Al", "As", "As", "As", "As", "As", "In", "In", "In", "In", "Al", "As", "Al", "As", "Al", "As", "Al", "As", "As", "As", "As", "As", "In", "In", "In", "In", "Al", "As", "Al", "As", "Al", "As", "Al", "As", "As", "As", "In", "In", "As", "As", "In", "In", "As", "As", "Al", "Al", "Al", "Al", "In", "In", "Ti", "In", "As", "As", "As", "As", "As", "As", "As", "Ti", "Ti", "Ti", "Ti", "Ti", "Ti", "Ti", "Ti", "Ti", "Ti", "Ti", "Ti", "Al", "Al", "Al", "Al", "Al", "Al", "Al", "Al", "Al", "Al", "Al", "Al", "Ti", "Ti", "Ti", "Ti", "Ti", "Ti", "Ti", "Ti", "Ti", "Ti", "Ti", "Ti", "Al", "Al", "Al", "Al", "Al", "Al", "Al", "Al", "Al", "Al", "Al", "Al", "Ti", "Ti", "Ti", "Ti", "Ti", "Ti", "Ti", "Ti", "Ti", "Ti", "Ti", "Ti"], "cartesian_positions_angstrom": [[3.975, 8.619, -13.79], [-0.18, 8.622, -13.788], [1.895, 10.642, -13.76], [1.907, 6.634, -13.748], [3.998, 0.836, -13.758], [8.127, 0.831, -13.754], [6.056, 10.648, -13.765], [6.06, 6.629, -13.743], [1.916, 2.8, -13.718], [8.134, 4.721, -13.744], [3.994, 4.711, -13.738], [6.064, 2.8, -13.699], [6.053, 8.654, -11.867], [1.888, 8.65, -11.865], [3.97, 10.605, -11.839], [-0.191, 10.616, -11.814], [1.916, 0.797, -11.813], [-0.171, 6.634, -11.727], [3.991, 6.636, -11.727], [6.07, 0.765, -11.738], [1.922, 4.731, -11.66], [8.127, 2.832, -11.716], [4.029, 2.812, -11.682], [6.069, 4.777, -11.56], [3.973, 8.618, -10.044], [8.118, 8.619, -10.034], [-0.018, 0.801, -10.051], [3.88, 0.757, -10.056], [-0.0, 4.726, -9.729], [3.852, 4.725, -9.715], [1.912, 6.862, -9.766], [6.067, 6.925, -9.738], [1.917, 2.608, -9.601], [6.097, 2.726, -9.461], [5.954, 10.48, -9.216], [1.835, 10.445, -9.213], [-0.081, 5.738, -7.299], [4.02, 5.736, -7.298], [4.325, 11.85, -7.31], [0.277, 11.899, -7.32], [1.972, 7.091, -7.333], [6.127, 7.024, -7.317], [2.288, 1.523, -7.28], [6.395, 1.414, -7.208], [8.311, 10.455, -5.194], [8.311, 4.554, -5.194], [4.156, 10.455, -5.194], [4.156, 4.554, -5.194], [6.233, 8.852, -5.194], [6.233, 2.951, -5.194], [2.078, 8.852, -5.194], [2.078, 2.951, -5.194], [8.311, 0.0, -3.117], [6.233, 7.249, -3.117], [8.311, 5.901, -3.117], [6.233, 1.348, -3.117], [4.156, 0.0, -3.117], [2.078, 7.249, -3.117], [4.156, 5.901, -3.117], [2.078, 1.348, -3.117], [8.311, 10.455, -1.039], [8.311, 4.554, -1.039], [4.156, 10.455, -1.039], [4.156, 4.554, -1.039], [6.233, 8.852, -1.039], [6.233, 2.951, -1.039], [2.078, 8.852, -1.039], [2.078, 2.951, -1.039], [8.311, 0.0, 1.039], [6.233, 7.249, 1.039], [8.311, 5.901, 1.039], [6.233, 1.348, 1.039], [4.156, 0.0, 1.039], [2.078, 7.249, 1.039], [4.156, 5.901, 1.039], [2.078, 1.348, 1.039], [8.311, 10.455, 3.117], [8.311, 4.554, 3.117], [4.156, 10.455, 3.117], [4.156, 4.554, 3.117], [6.233, 8.852, 3.117], [6.233, 2.951, 3.117], [2.078, 8.852, 3.117], [2.078, 2.951, 3.117], [8.311, 0.0, 5.194], [6.233, 7.249, 5.194], [8.311, 5.901, 5.194], [6.233, 1.348, 5.194], [4.156, 0.0, 5.194], [2.078, 7.249, 5.194], [4.156, 5.901, 5.194], [2.078, 1.348, 5.194], [4.128, 10.194, 7.014], [0.008, 10.138, 7.06], [2.027, 3.174, 7.045], [6.3, 3.082, 7.156], [4.185, 4.611, 7.332], [8.299, 4.749, 7.458], [2.101, 8.617, 7.546], [6.189, 8.636, 7.555], [6.231, 1.031, 8.718], [2.056, 1.237, 8.719], [4.081, 11.679, 8.895], [0.051, 11.639, 8.92], [4.211, 4.694, 9.782], [0.066, 5.118, 9.989], [5.703, 8.306, 10.457], [2.548, 8.395, 10.454], [2.028, 1.053, 11.12], [6.281, 1.289, 11.198], [2.362, 5.552, 11.089], [8.293, 7.336, 11.186], [6.066, 5.343, 11.191], [0.235, 2.985, 11.339], [4.027, 11.062, 11.363], [0.118, 11.025, 11.379], [3.925, 2.843, 11.362], [0.023, 5.178, 12.963], [4.162, 9.024, 12.979], [6.24, 7.116, 13.07], [4.128, 5.118, 13.047], [2.072, 7.14, 13.056], [0.001, 9.047, 13.052], [6.23, 3.292, 13.125], [6.232, 10.967, 13.11], [2.073, 10.998, 13.186], [2.082, 3.206, 13.188], [-0.028, 1.184, 13.271], [4.207, 1.151, 13.254], [4.155, 7.108, 15.05], [6.244, 5.174, 15.09], [6.234, 9.041, 15.083], [0.003, 7.095, 15.086], [2.069, 5.172, 15.084], [2.081, 9.04, 15.084], [8.306, 3.242, 15.115], [6.241, 1.207, 15.111], [4.17, 10.958, 15.117], [4.166, 3.212, 15.124], [2.087, 1.203, 15.112], [-0.01, 10.978, 15.13], [4.159, 9.041, 17.114], [0.002, 9.044, 17.117], [6.236, 10.997, 17.084], [4.166, 1.191, 17.066], [2.083, 11.003, 17.079], [0.0, 1.201, 17.067], [6.237, 3.198, 17.077], [4.154, 5.174, 17.102], [2.083, 3.192, 17.084], [0.008, 5.166, 17.125], [6.232, 7.111, 17.079], [2.085, 7.108, 17.082], [4.158, 7.105, 19.128], [0.002, 7.109, 19.126], [6.236, 9.064, 19.124], [4.16, 11.04, 19.1], [2.082, 9.066, 19.121], [0.004, 11.039, 19.103], [6.237, 1.197, 19.084], [4.163, 3.165, 19.077], [2.086, 1.192, 19.078], [0.002, 3.164, 19.081], [6.234, 5.144, 19.104], [2.087, 5.146, 19.105], [4.159, 9.088, 21.141], [0.002, 9.086, 21.139], [6.237, 11.072, 21.118], [4.157, 1.227, 21.097], [2.084, 11.069, 21.127], [0.015, 1.227, 21.091], [6.241, 3.153, 21.078], [4.16, 5.096, 21.096], [2.084, 3.154, 21.068], [0.005, 5.096, 21.093], [6.233, 7.084, 21.15], [2.081, 7.085, 21.153]]}}, {"contact_face": "(001)", "contact_strains_percent": [5.0, -1.4], "area_angstrom2": 49.0, "formula": "Al29As25In11Ti25", "electron_barrier_eV": 0.73, "hole_barrier_eV": 0.63, "interface_energy_J_per_m2": null, "rough_electron_barriers_at_the_semiconductors_upper_and_lower_faces_from_the_field_in_its_middle_eV": [0.96, 0.5], "k_mesh": [4, 4, 1], "largest_force_eV_per_angstrom": 0.054, "relaxation_settled": true, "thickest_mixed_layer_angstrom": 0.7, "contact_atoms": 43, "contact_atoms_over_3.6_angstrom_from_the_semiconductors": 30, "structure_from_the_learned_potential": {"lattice_angstrom": [[0.0, 5.901, 0.0], [-8.311, 0.0, 0.0], [0.524, -2.764, 37.824]], "species": ["Al", "Al", "Al", "Al", "Al", "Al", "Ti", "Ti", "Ti", "Ti", "Ti", "Ti", "As", "As", "As", "Al", "Al", "In", "As", "As", "In", "In", "Al", "Al", "As", "As", "As", "As", "In", "In", "Al", "As", "Al", "As", "As", "As", "In", "In", "Al", "As", "Al", "As", "As", "As", "In", "In", "Al", "As", "Al", "As", "As", "As", "In", "In", "Al", "Ti", "As", "As", "As", "As", "Ti", "Ti", "Ti", "Ti", "Ti", "Ti", "Al", "Al", "Al", "Al", "Al", "Al", "Ti", "Ti", "Ti", "Ti", "Ti", "Ti", "Al", "Al", "Al", "Al", "Al", "Al", "Ti", "Ti", "Ti", "Ti", "Ti", "Ti"], "cartesian_positions_angstrom": [[-6.221, 4.926, -15.874], [-6.22, 2.01, -15.855], [-0.699, 2.003, -15.844], [-3.433, 2.002, -15.843], [-3.434, 4.933, -15.832], [-0.698, 4.933, -15.832], [-4.838, 0.521, -13.919], [-7.607, 0.522, -13.923], [-4.832, 3.458, -13.861], [-7.612, 3.459, -13.861], [-2.066, 0.484, -13.751], [-2.067, 3.482, -13.742], [-6.227, 4.954, -12.178], [-3.518, 1.974, -12.003], [-0.621, 1.976, -12.002], [-0.618, 5.024, -11.747], [-3.515, 5.023, -11.745], [-6.222, 1.832, -11.595], [-0.096, 4.555, -9.333], [-4.051, 4.555, -9.332], [-2.075, 2.793, -9.403], [-6.23, 3.083, -9.2], [-4.139, 5.899, -7.271], [-0.013, 5.898, -7.27], [-2.076, 1.316, -7.267], [-6.231, 1.328, -7.258], [-4.156, 4.554, -5.194], [0.0, 4.554, -5.194], [-6.233, 2.951, -5.194], [-2.078, 2.951, -5.194], [-4.156, 0.0, -3.117], [-6.233, 1.348, -3.117], [0.0, 0.0, -3.117], [-2.078, 1.348, -3.117], [-4.156, 4.554, -1.039], [0.0, 4.554, -1.039], [-6.233, 2.951, -1.039], [-2.078, 2.951, -1.039], [-4.156, 0.0, 1.039], [-6.233, 1.348, 1.039], [0.0, 0.0, 1.039], [-2.078, 1.348, 1.039], [-4.156, 4.554, 3.117], [0.0, 4.554, 3.117], [-6.233, 2.951, 3.117], [-2.078, 2.951, 3.117], [-4.156, 0.0, 5.194], [-6.233, 1.348, 5.194], [0.0, 0.0, 5.194], [-2.078, 1.348, 5.194], [-4.106, 4.61, 7.198], [-0.144, 4.473, 7.285], [-6.232, 3.047, 7.339], [-2.187, 2.706, 7.5], [-3.673, 0.646, 8.709], [-0.149, 5.376, 9.702], [-5.315, 2.25, 9.969], [-6.03, 5.185, 10.202], [-0.347, 2.059, 10.268], [-2.617, 5.126, 10.378], [-4.345, 3.694, 11.851], [-4.33, 0.701, 11.844], [-7.132, 3.62, 11.954], [-7.085, 0.768, 12.016], [-1.503, 3.597, 12.039], [-1.508, 0.721, 12.159], [-2.969, 2.2, 13.948], [-5.691, 5.128, 13.964], [-5.681, 2.204, 13.967], [-2.954, 5.111, 13.983], [-0.134, 5.101, 14.008], [-0.136, 2.205, 14.036], [-1.549, 0.7, 15.966], [-7.075, 0.704, 15.984], [-4.313, 0.708, 15.982], [-1.55, 3.65, 15.993], [-7.075, 3.656, 16.004], [-4.314, 3.655, 15.99], [-2.926, 2.176, 17.976], [-0.158, 2.175, 17.978], [-5.697, 2.18, 17.981], [-2.927, 5.134, 17.976], [-0.158, 5.134, 17.977], [-5.697, 5.133, 17.982], [-1.543, 0.702, 19.97], [-7.088, 0.702, 19.969], [-4.308, 0.702, 19.968], [-1.542, 3.652, 19.968], [-7.088, 3.653, 19.982], [-4.308, 3.654, 19.98]]}, "structure_relaxed_in_r2scan": {"lattice_angstrom": [[0.0, 5.901, 0.0], [-8.311, 0.0, 0.0], [0.522, -2.78, 37.863]], "species": ["Al", "Al", "Al", "Al", "Al", "Al", "Ti", "Ti", "Ti", "Ti", "Ti", "Ti", "As", "As", "As", "Al", "Al", "In", "As", "As", "In", "In", "Al", "Al", "As", "As", "As", "As", "In", "In", "Al", "As", "Al", "As", "As", "As", "In", "In", "Al", "As", "Al", "As", "As", "As", "In", "In", "Al", "As", "Al", "As", "As", "As", "In", "In", "Al", "Ti", "As", "As", "As", "As", "Ti", "Ti", "Ti", "Ti", "Ti", "Ti", "Al", "Al", "Al", "Al", "Al", "Al", "Ti", "Ti", "Ti", "Ti", "Ti", "Ti", "Al", "Al", "Al", "Al", "Al", "Al", "Ti", "Ti", "Ti", "Ti", "Ti", "Ti"], "cartesian_positions_angstrom": [[-6.229, 4.925, -15.888], [-6.228, 2.014, -15.868], [-0.709, 1.994, -15.864], [-3.432, 1.996, -15.858], [-3.436, 4.923, -15.844], [-0.704, 4.923, -15.849], [-4.84, 0.525, -13.944], [-7.614, 0.521, -13.942], [-4.831, 3.474, -13.893], [-7.625, 3.474, -13.89], [-2.069, 0.463, -13.764], [-2.069, 3.45, -13.738], [-6.227, 4.955, -12.192], [-3.52, 1.934, -11.986], [-0.621, 1.93, -11.988], [-0.593, 5.071, -11.733], [-3.551, 5.072, -11.733], [-6.226, 1.843, -11.662], [-0.094, 4.564, -9.33], [-4.058, 4.566, -9.331], [-2.078, 2.817, -9.386], [-6.232, 3.052, -9.24], [-4.137, 5.904, -7.268], [-0.017, 5.904, -7.268], [-2.077, 1.324, -7.26], [-6.232, 1.336, -7.26], [-4.156, 4.554, -5.194], [0.0, 4.554, -5.194], [-6.233, 2.951, -5.194], [-2.078, 2.951, -5.194], [-4.156, 0.0, -3.117], [-6.233, 1.348, -3.117], [0.0, 0.0, -3.117], [-2.078, 1.348, -3.117], [-4.156, 4.554, -1.039], [0.0, 4.554, -1.039], [-6.233, 2.951, -1.039], [-2.078, 2.951, -1.039], [-4.156, 0.0, 1.039], [-6.233, 1.348, 1.039], [0.0, 0.0, 1.039], [-2.078, 1.348, 1.039], [-4.156, 4.554, 3.117], [0.0, 4.554, 3.117], [-6.233, 2.951, 3.117], [-2.078, 2.951, 3.117], [-4.156, 0.0, 5.194], [-6.233, 1.348, 5.194], [0.0, 0.0, 5.194], [-2.078, 1.348, 5.194], [-4.133, 4.628, 7.204], [-0.141, 4.491, 7.292], [-6.246, 3.032, 7.337], [-2.217, 2.758, 7.456], [-3.552, 0.634, 8.694], [-0.154, 5.449, 9.706], [-5.161, 2.189, 9.884], [-6.084, 5.122, 10.264], [-0.312, 2.026, 10.32], [-2.591, 5.085, 10.384], [-4.401, 3.689, 11.807], [-4.325, 0.648, 11.826], [-7.183, 3.6, 12.015], [-7.076, 0.731, 12.087], [-1.519, 3.573, 12.073], [-1.475, 0.676, 12.193], [-2.982, 2.171, 13.951], [-5.68, 5.085, 13.988], [-5.695, 2.193, 13.992], [-2.975, 5.074, 13.996], [-0.143, 5.074, 14.046], [-0.143, 2.179, 14.072], [-1.561, 0.676, 15.966], [-7.076, 0.687, 16.0], [-4.319, 0.684, 15.974], [-1.568, 3.626, 15.998], [-7.082, 3.641, 16.014], [-4.323, 3.621, 15.994], [-2.932, 2.151, 18.003], [-0.174, 2.157, 17.996], [-5.698, 2.155, 18.011], [-2.938, 5.109, 17.998], [-0.165, 5.111, 18.001], [-5.704, 5.113, 18.006], [-1.551, 0.676, 20.014], [-7.102, 0.686, 19.999], [-4.308, 0.686, 20.008], [-1.551, 3.629, 20.014], [-7.098, 3.635, 20.015], [-4.309, 3.633, 20.02]]}}, {"contact_face": "(110)", "contact_strains_percent": [5.0, 2.2], "area_angstrom2": 49.0, "formula": "Al27As25In10Ti20", "electron_barrier_eV": 0.43, "hole_barrier_eV": 0.93, "interface_energy_J_per_m2": null, "rough_electron_barriers_at_the_semiconductors_upper_and_lower_faces_from_the_field_in_its_middle_eV": [0.25, 0.6], "k_mesh": [4, 4, 1], "largest_force_eV_per_angstrom": 0.083, "relaxation_settled": true, "thickest_mixed_layer_angstrom": 0.0, "contact_atoms": 36, "contact_atoms_over_3.6_angstrom_from_the_semiconductors": 22, "structure_from_the_learned_potential": {"lattice_angstrom": [[4.156, 5.901, 0.0], [-4.156, 5.901, 0.0], [-2.94, -0.816, 35.926]], "species": ["Ti", "Ti", "Ti", "Ti", "Al", "Al", "Al", "Al", "Ti", "Ti", "Ti", "Ti", "As", "As", "As", "Al", "As", "As", "In", "In", "Al", "Al", "As", "As", "As", "As", "In", "In", "Al", "As", "Al", "As", "As", "As", "In", "In", "Al", "As", "Al", "As", "As", "As", "In", "In", "Al", "As", "Al", "As", "As", "As", "In", "In", "Al", "Al", "As", "As", "As", "As", "Ti", "Ti", "Ti", "Ti", "Al", "Al", "Al", "Al", "Ti", "Ti", "Ti", "Ti", "Al", "Al", "Al", "Al", "Ti", "Ti", "Ti", "Ti", "Al", "Al", "Al", "Al"], "cartesian_positions_angstrom": [[0.851, 0.777, -15.758], [0.872, 6.672, -15.741], [0.858, 9.609, -15.746], [0.867, 3.715, -15.736], [-1.224, 5.186, -14.507], [-1.222, 8.183, -14.441], [2.936, 8.094, -14.42], [2.953, 5.187, -14.357], [0.98, 0.753, -12.947], [0.743, 6.634, -12.9], [0.993, 9.611, -12.901], [0.739, 3.726, -12.883], [-1.231, 5.207, -12.004], [-1.26, 8.394, -11.849], [2.893, 7.807, -11.794], [3.022, 5.188, -11.663], [0.08, 4.661, -9.387], [-0.048, 10.555, -9.384], [-2.013, 3.099, -9.349], [-2.068, 8.889, -9.19], [0.034, 5.865, -7.27], [-0.042, 11.826, -7.266], [2.052, 7.293, -7.333], [-2.07, 7.173, -7.253], [0.0, 10.455, -5.194], [0.0, 4.554, -5.194], [2.078, 2.951, -5.194], [2.078, 8.852, -5.194], [4.156, 5.901, -3.117], [-2.078, 7.249, -3.117], [0.0, 5.901, -3.117], [2.078, 7.249, -3.117], [0.0, 10.455, -1.039], [0.0, 4.554, -1.039], [2.078, 2.951, -1.039], [2.078, 8.852, -1.039], [4.156, 5.901, 1.039], [-2.078, 7.249, 1.039], [0.0, 5.901, 1.039], [2.078, 7.249, 1.039], [0.0, 10.455, 3.117], [0.0, 4.554, 3.117], [2.078, 2.951, 3.117], [2.078, 8.852, 3.117], [4.156, 5.901, 5.194], [-2.078, 7.249, 5.194], [0.0, 5.901, 5.194], [2.078, 7.249, 5.194], [0.0, 10.438, 7.24], [0.0, 4.537, 7.24], [2.077, 8.834, 7.31], [-2.078, 8.833, 7.31], [-0.001, 11.893, 9.209], [-0.001, 5.992, 9.209], [2.076, 7.315, 9.564], [-2.08, 7.315, 9.564], [-0.005, 10.058, 10.853], [-0.006, 4.157, 10.853], [2.073, 5.746, 11.784], [-2.082, 5.746, 11.784], [2.076, 8.691, 11.817], [-2.08, 8.691, 11.816], [-0.003, 1.367, 13.208], [-0.003, 7.271, 13.208], [-0.002, 4.365, 13.352], [-0.002, 10.266, 13.352], [2.074, 5.85, 14.607], [-2.078, 5.851, 14.607], [2.079, 8.788, 14.626], [-2.08, 8.788, 14.625], [-0.002, 1.418, 15.997], [-0.003, 4.376, 16.045], [-0.002, 7.329, 15.998], [-0.001, 10.278, 16.039], [-2.085, 8.801, 17.394], [2.07, 5.858, 17.389], [2.084, 8.801, 17.397], [-2.072, 5.858, 17.394], [-0.0, 1.423, 18.761], [-0.003, 4.377, 18.795], [-0.002, 7.336, 18.765], [-0.001, 10.281, 18.753]]}, "structure_relaxed_in_r2scan": {"lattice_angstrom": [[4.156, 5.901, 0.0], [-4.156, 5.901, 0.0], [-2.914, -0.824, 35.911]], "species": ["Ti", "Ti", "Ti", "Ti", "Al", "Al", "Al", "Al", "Ti", "Ti", "Ti", "Ti", "As", "As", "As", "Al", "As", "As", "In", "In", "Al", "Al", "As", "As", "As", "As", "In", "In", "Al", "As", "Al", "As", "As", "As", "In", "In", "Al", "As", "Al", "As", "As", "As", "In", "In", "Al", "As", "Al", "As", "As", "As", "In", "In", "Al", "Al", "As", "As", "As", "As", "Ti", "Ti", "Ti", "Ti", "Al", "Al", "Al", "Al", "Ti", "Ti", "Ti", "Ti", "Al", "Al", "Al", "Al", "Ti", "Ti", "Ti", "Ti", "Al", "Al", "Al", "Al"], "cartesian_positions_angstrom": [[0.807, 0.783, -15.761], [0.848, 6.673, -15.738], [0.816, 9.608, -15.749], [0.844, 3.72, -15.727], [-1.262, 5.196, -14.516], [-1.252, 8.194, -14.449], [2.906, 8.107, -14.424], [2.92, 5.193, -14.355], [0.946, 0.778, -12.991], [0.702, 6.628, -12.925], [0.947, 9.64, -12.961], [0.711, 3.78, -12.896], [-1.307, 5.222, -12.035], [-1.281, 8.411, -11.859], [2.861, 7.807, -11.788], [2.98, 5.193, -11.677], [0.171, 4.652, -9.358], [-0.012, 10.558, -9.4], [-1.955, 3.144, -9.346], [-2.012, 8.89, -9.114], [0.08, 5.848, -7.27], [-0.03, 11.821, -7.281], [2.08, 7.305, -7.324], [-2.034, 7.139, -7.22], [0.0, 10.455, -5.194], [0.0, 4.554, -5.194], [2.078, 2.951, -5.194], [2.078, 8.852, -5.194], [4.156, 5.901, -3.117], [-2.078, 7.249, -3.117], [0.0, 5.901, -3.117], [2.078, 7.249, -3.117], [0.0, 10.455, -1.039], [0.0, 4.554, -1.039], [2.078, 2.951, -1.039], [2.078, 8.852, -1.039], [4.156, 5.901, 1.039], [-2.078, 7.249, 1.039], [0.0, 5.901, 1.039], [2.078, 7.249, 1.039], [0.0, 10.455, 3.117], [0.0, 4.554, 3.117], [2.078, 2.951, 3.117], [2.078, 8.852, 3.117], [4.156, 5.901, 5.194], [-2.078, 7.249, 5.194], [0.0, 5.901, 5.194], [2.078, 7.249, 5.194], [-0.0, 10.448, 7.234], [0.0, 4.547, 7.233], [2.078, 8.836, 7.319], [-2.078, 8.835, 7.319], [-0.0, 11.893, 9.231], [-0.0, 5.991, 9.23], [2.078, 7.325, 9.543], [-2.077, 7.324, 9.543], [-0.003, 10.063, 10.847], [-0.003, 4.16, 10.843], [2.071, 5.731, 11.804], [-2.082, 5.732, 11.806], [2.073, 8.702, 11.822], [-2.082, 8.703, 11.82], [-0.005, 1.364, 13.213], [-0.004, 7.274, 13.214], [-0.006, 4.353, 13.344], [-0.004, 10.256, 13.346], [2.064, 5.836, 14.601], [-2.07, 5.837, 14.604], [2.087, 8.777, 14.632], [-2.091, 8.778, 14.63], [-0.007, 1.397, 15.988], [-0.009, 4.364, 16.041], [-0.006, 7.317, 15.988], [-0.005, 10.264, 16.036], [-2.095, 8.792, 17.395], [2.061, 5.842, 17.388], [2.083, 8.791, 17.404], [-2.073, 5.844, 17.396], [-0.008, 1.413, 18.751], [-0.01, 4.368, 18.79], [-0.008, 7.325, 18.753], [-0.008, 10.272, 18.743]]}}, {"contact_face": "(110)", "contact_strains_percent": [-1.4, -3.2], "area_angstrom2": 98.1, "formula": "Al57As47In22Ti46", "electron_barrier_eV": 0.57, "hole_barrier_eV": 0.79, "interface_energy_J_per_m2": null, "rough_electron_barriers_at_the_semiconductors_upper_and_lower_faces_from_the_field_in_its_middle_eV": [0.69, 0.45], "k_mesh": [4, 2, 1], "largest_force_eV_per_angstrom": 0.104, "relaxation_settled": true, "thickest_mixed_layer_angstrom": 0.5, "contact_atoms": 82, "contact_atoms_over_3.6_angstrom_from_the_semiconductors": 49, "structure_from_the_learned_potential": {"lattice_angstrom": [[8.311, 0.0, 0.0], [0.0, 11.803, 0.0], [0.912, 3.17, 35.786]], "species": ["Ti", "Ti", "Ti", "Ti", "Ti", "Ti", "Ti", "Ti", "Ti", "Al", "Al", "Al", "Al", "Al", "Al", "Al", "Al", "Al", "Ti", "Ti", "Ti", "Ti", "Ti", "Ti", "Ti", "Ti", "As", "Ti", "As", "As", "As", "Al", "As", "As", "As", "In", "In", "In", "In", "Al", "Al", "Al", "Al", "As", "As", "As", "As", "As", "As", "As", "As", "In", "In", "In", "In", "Al", "As", "Al", "As", "Al", "As", "Al", "As", "As", "As", "As", "As", "In", "In", "In", "In", "Al", "As", "Al", "As", "Al", "As", "Al", "As", "As", "As", "As", "As", "In", "In", "In", "In", "Al", "As", "Al", "As", "Al", "As", "Al", "As", "As", "As", "As", "In", "As", "In", "In", "In", "Al", "Al", "Al", "As", "Al", "As", "As", "In", "Ti", "In", "As", "As", "As", "As", "As", "Ti", "Ti", "Ti", "Ti", "Ti", "Ti", "Ti", "Ti", "Ti", "Al", "Al", "Al", "Al", "Al", "Al", "Al", "Al", "Al", "Ti", "Ti", "Ti", "Ti", "Ti", "Ti", "Ti", "Ti", "Ti", "Al", "Al", "Al", "Al", "Al", "Al", "Al", "Al", "Al", "Ti", "Ti", "Ti", "Ti", "Ti", "Ti", "Ti", "Ti", "Ti", "Al", "Al", "Al", "Al", "Al", "Al", "Al", "Al", "Al"], "cartesian_positions_angstrom": [[2.567, 2.086, -14.842], [8.109, 6.07, -14.815], [5.32, 6.068, -14.787], [2.572, 10.011, -14.806], [5.352, 10.018, -14.795], [8.092, 10.028, -14.77], [5.328, 2.119, -14.774], [8.094, 2.13, -14.718], [2.558, 6.066, -14.658], [3.998, 8.09, -13.472], [1.135, 8.092, -13.481], [6.723, 7.998, -13.43], [3.936, 4.094, -13.358], [1.155, 4.077, -13.383], [1.155, 0.124, -13.407], [6.732, 0.156, -13.385], [3.98, 0.107, -13.366], [6.706, 4.189, -13.266], [2.567, 2.039, -12.094], [8.326, 6.102, -11.899], [5.016, 6.109, -11.819], [2.587, 9.921, -11.826], [5.379, 9.915, -11.792], [8.12, 9.89, -11.753], [5.332, 2.205, -11.957], [8.129, 2.356, -11.702], [2.538, 7.152, -11.556], [2.449, 4.696, -11.065], [6.701, 7.807, -10.895], [6.637, 0.223, -10.866], [1.244, 0.202, -10.838], [3.981, 0.308, -10.599], [0.324, 4.724, -9.605], [4.415, 4.907, -9.442], [4.108, 10.077, -9.253], [1.599, 8.78, -9.372], [2.57, 2.64, -9.307], [6.42, 3.153, -9.449], [6.886, 9.614, -8.707], [4.256, 6.02, -7.26], [0.042, 5.851, -7.312], [4.102, 11.757, -7.3], [8.075, 11.753, -7.247], [2.078, 7.242, -7.291], [6.356, 7.323, -7.32], [6.125, 1.453, -7.363], [1.965, 1.221, -7.234], [8.311, 10.455, -5.194], [8.311, 4.554, -5.194], [4.156, 10.455, -5.194], [4.156, 4.554, -5.194], [6.233, 8.852, -5.194], [6.233, 2.951, -5.194], [2.078, 8.852, -5.194], [2.078, 2.951, -5.194], [8.311, 0.0, -3.117], [6.233, 7.249, -3.117], [8.311, 5.901, -3.117], [6.233, 1.348, -3.117], [4.156, 0.0, -3.117], [2.078, 7.249, -3.117], [4.156, 5.901, -3.117], [2.078, 1.348, -3.117], [8.311, 10.455, -1.039], [8.311, 4.554, -1.039], [4.156, 10.455, -1.039], [4.156, 4.554, -1.039], [6.233, 8.852, -1.039], [6.233, 2.951, -1.039], [2.078, 8.852, -1.039], [2.078, 2.951, -1.039], [8.311, 0.0, 1.039], [6.233, 7.249, 1.039], [8.311, 5.901, 1.039], [6.233, 1.348, 1.039], [4.156, 0.0, 1.039], [2.078, 7.249, 1.039], [4.156, 5.901, 1.039], [2.078, 1.348, 1.039], [8.311, 10.455, 3.117], [8.311, 4.554, 3.117], [4.156, 10.455, 3.117], [4.156, 4.554, 3.117], [6.233, 8.852, 3.117], [6.233, 2.951, 3.117], [2.078, 8.852, 3.117], [2.078, 2.951, 3.117], [8.311, 0.0, 5.194], [6.233, 7.249, 5.194], [8.311, 5.901, 5.194], [6.233, 1.348, 5.194], [4.156, 0.0, 5.194], [2.078, 7.249, 5.194], [4.156, 5.901, 5.194], [2.078, 1.348, 5.194], [4.147, 10.292, 7.116], [8.138, 10.32, 7.164], [0.045, 4.52, 7.255], [6.21, 3.067, 7.136], [4.237, 4.763, 7.381], [1.987, 8.798, 7.316], [2.202, 2.993, 7.344], [6.135, 8.527, 7.521], [4.141, 11.786, 8.987], [8.117, 11.874, 9.014], [5.502, 6.308, 9.13], [6.058, 1.469, 9.224], [7.956, 5.337, 9.563], [2.005, 1.168, 9.538], [2.09, 5.647, 10.068], [2.045, 8.367, 10.078], [1.877, 3.357, 10.779], [4.738, 3.377, 10.794], [4.625, 7.39, 11.228], [4.605, 11.027, 11.287], [7.842, 11.024, 11.29], [7.726, 3.355, 11.3], [7.821, 7.42, 11.317], [6.238, 1.232, 12.147], [6.258, 5.437, 12.138], [3.397, 1.287, 12.301], [6.222, 9.217, 12.32], [0.703, 1.273, 12.352], [3.407, 5.374, 12.347], [0.732, 5.414, 12.457], [3.405, 9.2, 12.516], [0.76, 9.221, 12.539], [2.095, 3.322, 13.688], [4.874, 3.324, 13.73], [7.618, 3.338, 13.868], [4.848, 11.208, 13.92], [2.087, 11.211, 13.919], [7.617, 11.207, 13.934], [4.86, 7.254, 13.928], [7.618, 7.269, 13.946], [2.094, 7.265, 13.967], [6.243, 1.388, 15.198], [6.244, 5.279, 15.206], [6.242, 9.237, 15.254], [3.471, 1.398, 15.242], [3.473, 5.259, 15.257], [0.714, 1.396, 15.263], [0.716, 5.266, 15.301], [3.472, 9.242, 15.325], [0.706, 9.244, 15.334], [7.623, 3.334, 16.704], [7.62, 11.222, 16.706], [7.622, 7.25, 16.717], [4.872, 3.33, 16.674], [4.868, 11.218, 16.703], [4.866, 7.253, 16.707], [2.091, 3.329, 16.71], [2.093, 11.222, 16.72], [2.095, 7.252, 16.734], [6.244, 5.297, 18.129], [6.248, 1.379, 18.117], [6.248, 9.231, 18.131], [3.479, 5.294, 18.131], [3.479, 1.37, 18.126], [3.475, 9.237, 18.173], [0.705, 5.302, 18.167], [0.703, 1.376, 18.14], [0.704, 9.234, 18.146], [7.634, 3.34, 19.563], [7.629, 11.21, 19.555], [7.627, 7.261, 19.592], [4.871, 3.322, 19.541], [4.861, 11.204, 19.562], [4.853, 7.274, 19.58], [2.08, 3.327, 19.552], [2.096, 11.21, 19.567], [2.095, 7.266, 19.593]]}, "structure_relaxed_in_r2scan": {"lattice_angstrom": [[8.311, 0.0, 0.0], [0.0, 11.803, 0.0], [0.921, 3.171, 35.781]], "species": ["Ti", "Ti", "Ti", "Ti", "Ti", "Ti", "Ti", "Ti", "Ti", "Al", "Al", "Al", "Al", "Al", "Al", "Al", "Al", "Al", "Ti", "Ti", "Ti", "Ti", "Ti", "Ti", "Ti", "Ti", "As", "Ti", "As", "As", "As", "Al", "As", "As", "As", "In", "In", "In", "In", "Al", "Al", "Al", "Al", "As", "As", "As", "As", "As", "As", "As", "As", "In", "In", "In", "In", "Al", "As", "Al", "As", "Al", "As", "Al", "As", "As", "As", "As", "As", "In", "In", "In", "In", "Al", "As", "Al", "As", "Al", "As", "Al", "As", "As", "As", "As", "As", "In", "In", "In", "In", "Al", "As", "Al", "As", "Al", "As", "Al", "As", "As", "As", "As", "In", "As", "In", "In", "In", "Al", "Al", "Al", "As", "Al", "As", "As", "In", "Ti", "In", "As", "As", "As", "As", "As", "Ti", "Ti", "Ti", "Ti", "Ti", "Ti", "Ti", "Ti", "Ti", "Al", "Al", "Al", "Al", "Al", "Al", "Al", "Al", "Al", "Ti", "Ti", "Ti", "Ti", "Ti", "Ti", "Ti", "Ti", "Ti", "Al", "Al", "Al", "Al", "Al", "Al", "Al", "Al", "Al", "Ti", "Ti", "Ti", "Ti", "Ti", "Ti", "Ti", "Ti", "Ti", "Al", "Al", "Al", "Al", "Al", "Al", "Al", "Al", "Al"], "cartesian_positions_angstrom": [[2.563, 2.097, -14.852], [8.115, 6.056, -14.838], [5.314, 6.058, -14.811], [2.563, 9.997, -14.815], [5.35, 10.012, -14.798], [8.08, 10.033, -14.745], [5.33, 2.119, -14.786], [8.084, 2.123, -14.709], [2.565, 6.06, -14.647], [4.006, 8.096, -13.469], [1.137, 8.092, -13.485], [6.725, 7.992, -13.42], [3.947, 4.073, -13.363], [1.15, 4.075, -13.385], [1.155, 0.12, -13.388], [6.732, 0.159, -13.354], [3.984, 0.104, -13.378], [6.723, 4.196, -13.274], [2.555, 2.05, -12.11], [8.352, 6.107, -11.901], [5.004, 6.08, -11.83], [2.592, 9.925, -11.842], [5.396, 9.914, -11.809], [8.138, 9.848, -11.74], [5.384, 2.21, -11.98], [8.167, 2.436, -11.607], [2.542, 7.156, -11.569], [2.45, 4.702, -11.114], [6.687, 7.792, -10.892], [6.685, 0.213, -10.839], [1.254, 0.196, -10.822], [4.002, 0.327, -10.621], [0.325, 4.708, -9.59], [4.384, 4.892, -9.427], [4.114, 10.085, -9.272], [1.551, 8.795, -9.392], [2.504, 2.647, -9.314], [6.377, 3.145, -9.438], [6.912, 9.675, -8.734], [4.242, 6.037, -7.259], [0.039, 5.876, -7.308], [4.107, 11.738, -7.314], [8.073, 11.757, -7.248], [2.073, 7.271, -7.299], [6.348, 7.342, -7.342], [6.122, 1.448, -7.345], [1.977, 1.212, -7.231], [8.311, 10.455, -5.194], [8.311, 4.554, -5.194], [4.156, 10.455, -5.194], [4.156, 4.554, -5.194], [6.233, 8.852, -5.194], [6.233, 2.951, -5.194], [2.078, 8.852, -5.194], [2.078, 2.951, -5.194], [8.311, 0.0, -3.117], [6.233, 7.249, -3.117], [8.311, 5.901, -3.117], [6.233, 1.348, -3.117], [4.156, 0.0, -3.117], [2.078, 7.249, -3.117], [4.156, 5.901, -3.117], [2.078, 1.348, -3.117], [8.311, 10.455, -1.039], [8.311, 4.554, -1.039], [4.156, 10.455, -1.039], [4.156, 4.554, -1.039], [6.233, 8.852, -1.039], [6.233, 2.951, -1.039], [2.078, 8.852, -1.039], [2.078, 2.951, -1.039], [8.311, 0.0, 1.039], [6.233, 7.249, 1.039], [8.311, 5.901, 1.039], [6.233, 1.348, 1.039], [4.156, 0.0, 1.039], [2.078, 7.249, 1.039], [4.156, 5.901, 1.039], [2.078, 1.348, 1.039], [8.311, 10.455, 3.117], [8.311, 4.554, 3.117], [4.156, 10.455, 3.117], [4.156, 4.554, 3.117], [6.233, 8.852, 3.117], [6.233, 2.951, 3.117], [2.078, 8.852, 3.117], [2.078, 2.951, 3.117], [8.311, 0.0, 5.194], [6.233, 7.249, 5.194], [8.311, 5.901, 5.194], [6.233, 1.348, 5.194], [4.156, 0.0, 5.194], [2.078, 7.249, 5.194], [4.156, 5.901, 5.194], [2.078, 1.348, 5.194], [4.159, 10.294, 7.121], [8.125, 10.317, 7.17], [0.049, 4.534, 7.243], [6.211, 3.084, 7.113], [4.221, 4.75, 7.368], [1.991, 8.814, 7.336], [2.183, 2.981, 7.346], [6.125, 8.498, 7.55], [4.167, 11.792, 8.997], [8.131, 11.883, 9.025], [5.474, 6.212, 9.138], [6.077, 1.493, 9.208], [7.957, 5.281, 9.594], [2.038, 1.178, 9.446], [2.086, 5.602, 10.117], [2.065, 8.366, 10.088], [1.848, 3.28, 10.842], [4.726, 3.361, 10.798], [4.662, 7.38, 11.24], [4.617, 11.061, 11.328], [7.86, 11.07, 11.328], [7.728, 3.317, 11.33], [7.822, 7.423, 11.325], [6.231, 1.272, 12.205], [6.263, 5.411, 12.06], [3.405, 1.289, 12.373], [6.237, 9.225, 12.291], [0.698, 1.269, 12.438], [3.412, 5.387, 12.363], [0.752, 5.422, 12.45], [3.422, 9.199, 12.52], [0.764, 9.225, 12.543], [2.101, 3.33, 13.685], [4.876, 3.33, 13.739], [7.616, 3.35, 13.877], [4.858, 11.201, 13.937], [2.092, 11.201, 13.944], [7.612, 11.203, 13.947], [4.871, 7.249, 13.909], [7.624, 7.266, 13.923], [2.102, 7.264, 13.97], [6.244, 1.398, 15.222], [6.239, 5.277, 15.205], [6.246, 9.218, 15.25], [3.478, 1.397, 15.274], [3.479, 5.252, 15.285], [0.707, 1.399, 15.298], [0.71, 5.261, 15.315], [3.484, 9.235, 15.344], [0.7, 9.243, 15.347], [7.62, 3.337, 16.721], [7.617, 11.22, 16.716], [7.619, 7.245, 16.72], [4.876, 3.33, 16.689], [4.872, 11.214, 16.712], [4.87, 7.249, 16.711], [2.088, 3.328, 16.726], [2.094, 11.22, 16.721], [2.095, 7.249, 16.734], [6.24, 5.287, 18.131], [6.25, 1.381, 18.119], [6.245, 9.231, 18.121], [3.479, 5.286, 18.134], [3.479, 1.364, 18.128], [3.477, 9.236, 18.172], [0.706, 5.296, 18.17], [0.702, 1.379, 18.153], [0.707, 9.228, 18.132], [7.635, 3.342, 19.565], [7.634, 11.201, 19.553], [7.632, 7.262, 19.582], [4.873, 3.321, 19.55], [4.865, 11.201, 19.564], [4.854, 7.273, 19.574], [2.081, 3.326, 19.56], [2.096, 11.209, 19.567], [2.099, 7.262, 19.591]]}}], "notes_on_the_results": {"why_null": "Values of interface_energy_J_per_m2 and interface_energy_with_no_reservoir_J_per_m2 that aren't known to be sound are left out.", "notes": ["the search could add or remove atoms at the chemical potentials given, as if from a reservoir"]}, "run_times": ["structure search with the learned potential PET-MAD, 7 runs (82 to 185 atoms): 303 to 927 s each on 16 vCPUs (AMD EPYC, Intel Xeon).", "r²SCAN relaxation in our DFT code, 4 runs (82 to 177 atoms): 51 to 208 s each on 16 vCPUs (AMD EPYC).", "r²SCAN single point in our DFT code (177 atoms): 1,443 s on 16 vCPUs (AMD EPYC).", "r²SCAN single point in our DFT code, 3 runs (82 to 172 atoms): 55 to 158 s each on 16 vCPUs (AMD EPYC)."]}